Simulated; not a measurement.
{"formula": "Na2ScInO4", "space_group": "P2/m", "property": "spin–orbit splittings at the band edges", "method": {"name": "r²SCAN with spin–orbit coupling", "program": "dft", "known_error": "In our tests on 11 semiconductors with no atom heavier than tellurium, r²SCAN's split-off energies were typically 5% under the measured ones (in Carrier and Wei, arXiv:cond-mat/0403409), while its gaps are usually too narrow, and its spin splittings have had only one test against measurement (Sakano et al., arXiv:1205.3005)."}, "notes": ["The bands, and so the gap, were made self-consistent with spin–orbit coupling, with no atom moved.", "The crystal has an inversion, which with time reversal keeps every level twofold, so no band's spins are split.", "Coordinates of k are in the reciprocal axes of the conventional cell.", "The remaining notes are on the crystal's structure and ground state.", "The gap in r²SCAN is typically 20 to 30% too narrow, by our tests."], "structure": {"cell": {"a": 5.537, "b": 3.196, "c": 5.748, "beta": 108.99}, "sites": [["Na", "1a", 0, 0, 0], ["Na", "1e", 0.5, 0.5, 0], ["Sc", "1f", 0, 0.5, 0.5], ["In", "1g", 0.5, 0, 0.5], ["O", "2m", 0.227, 0, 0.7083], ["O", "2n", 0.2565, 0.5, 0.2878]], "relaxed_in": "r²SCAN", "starting_structure": "a calculated one from the Alexandria database"}, "values": {"r²SCAN_gap_without_the_coupling_eV": 3.59, "r²SCAN_gap_with_the_coupling_eV": 3.59, "valence_top_at": "zone-boundary point k = (0.5, 0, 0)", "conduction_bottom_at": "Γ", "valence_spin_splitting_meV": 0, "valence_spin_splitting_coefficient_α_eV_Å": 0, "conduction_spin_splitting_meV": 0, "conduction_spin_splitting_coefficient_α_eV_Å": 0}, "ground_state": {"method": "r²SCAN", "program": "dft", "energy_above_hull_meV_per_atom": 22, "magnetic_order": "none"}, "notes_on_the_results": {"notes": ["Without the coupling, neither edge is a threefold level that lies clear of the other bands, so no split-off energy is given."]}, "run_times": {"this_property": ["r²SCAN+SOC single point with band energies (8 atoms, 96 k-points, with a search for the band edges over many further k-points): 10 s on 16 vCPUs (Intel Xeon)."]}}